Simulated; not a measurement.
{"formula": "Sr3N", "space_group": "P6_3/mcm", "property": "Bader charges", "method": {"name": "r²SCAN+rVV10, with Bader's analysis of the density", "program": "our DFT code", "known_error": "In our tests on over 100 crystals, our DFT code's and VASP's mean charges of an element differed by 0.01 e in the median, and by about 0.3 e at most, in perchlorates, where our DFT code's match a calculation with all the electrons."}, "notes": ["A Bader charge is not an oxidation state: in a salt it's usually smaller, and in an alloy it also counts how the atoms share the space.", "Our own script averages the atoms' charges, and gives any maximum of the density on a bond between two like atoms of a non-metal or metalloid to those atoms.", "Electrons between the atoms, as in an electride, count as an atom's unless the density has a maximum there."], "values": {"mean_charges_e": {"Sr": 0.69, "N": -2.06}, "mean_basin_volumes_Å3": {"Sr": 41.7, "N": 22.8}}, "structure": {"cell": {"a": 7.147, "c": 6.693}, "sites": [["Sr", "6g", 0.274, 0, 0.25], ["N", "2b", 0, 0, 0]], "relaxed_in": "r²SCAN+rVV10", "starting_structure": "a calculated one, made by putting other elements into a structure from the Materials Project or the Crystallography Open Database and relaxing it with the learned potential PET-OMat"}, "ground_state": {"method": "r²SCAN+rVV10", "program": "our DFT code", "energy_above_hull_meV_per_atom": 19, "magnetic_order": "none"}, "run_times": {"this_property": ["Our DFT code, r²SCAN+rVV10 single point with Bader charges (8 atoms, 392 k-points): 23 s on 4 vCPUs (AMD EPYC)."]}}